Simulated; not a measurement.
{"formula": "Fr2NaLuI6", "space_group": "Fm-3m", "property": "band gap", "method": {"name": "HSE06, without phonons or spin–orbit coupling, but for the values that name the coupling", "program": "dft"}, "notes": ["The change that spin–orbit coupling makes to the gap is from HSE06 made self-consistent with it.", "The remaining notes are on the crystal's structure and ground state.", "Nearly all the compounds of Fr from which the hull is built are copies of like elements' compounds, so a missing competing phase is likelier than usual."], "values": {"band_gap_eV": 4.44, "gap_type": "direct", "valence_top_at": "Γ", "conduction_bottom_at": "Γ", "least_direct_gap_eV": 4.44, "band_gap_with_spin_orbit_eV": 4.18, "least_direct_gap_with_spin_orbit_eV": 4.18}, "structure": {"cell": {"a": 12.049}, "sites": [["Fr", "8c", 0.25, 0.25, 0.25], ["Na", "4a", 0, 0, 0], ["Lu", "4b", 0.5, 0.5, 0.5], ["I", "24e", 0.2554, 0, 0]], "relaxed_in": "r²SCAN+rVV10", "starting_structure": "a guess, made by putting other elements into another crystal's structure, with its cell estimated from like compounds, by learned potentials and a fit to DFT's volumes"}, "ground_state": {"method": "r²SCAN+rVV10", "program": "dft", "energy_above_hull_meV_per_atom": 4, "band_gap_eV": 3.81, "band_gap_with_spin_orbit_eV": 3.56, "magnetic_order": "none"}, "notes_on_the_results": {"on_the_method": {"known_error": "In our tests on ten ionic halides to which it gave 4 to 6 eV, HSE06 was 1.1 to 2.6 eV narrower than the measured band gap."}}, "run_times": {"this_property": ["HSE06 single point with band energies (10 atoms, 16 k-points, bands at 2 k-points): 16 s on 32 vCPUs (Intel Xeon).", "HSE06 single point (10 atoms, 2×2×2 k-mesh): 8 s on 16 vCPUs (Intel Xeon).", "HSE06+SOC single point (10 atoms, 2×2×2 k-mesh): 2.4 min on 32 vCPUs (Intel Xeon).", "Together these used 86 vCPU-minutes."]}}